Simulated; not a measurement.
{"formula": "HoMoC2", "space_group": "Pnma", "property": "optical response and colour of a metal", "method": {"name": "r²SCAN", "program": "our DFT code", "known_error": "In our tests on 21 metals, its reflectance near 633 nm missed the measured one by 4 percentage points in the median, but by 19 to 28 in copper, TiN and AuAl₂, and in an earlier test by 38 in VN."}, "notes": ["The spectrum is that of independent particles, without local fields or spin–orbit coupling. The free electrons' damping isn't calculated, but taken as 0.1 eV. The transitions between bands are smeared by 0.1 eV, and their lifetimes, which would smooth peaks and dips, are left out.", "A reflectance is a flat surface's at normal incidence, and the colour is that of its mirror reflection in daylight. They and ε are means over polarisations. The film is free-standing and has that mean ε, and the sunlight is AM1.5G. The sphere is far smaller than the wavelength, and a value for a range is a mean over photon energy. The dip is the lowest clear local minimum from 390 to 750 nm, and its place is only rough.", "The 4f electrons of Ho are held in the core, so every transition from or to them is missing.", "The lowest plasmon is taken as the first energy at which ε₁ rises through zero with an ε₂ under 2, or under 5 if that zero is sharp. The strongest peak of energy loss can lie far higher. Over 8 eV ε₁ often grazes zero, so the plasmon can be many eV wide, and another zero could have counted. Its energy hasn't been tested against measurement.", "The remaining notes are on the crystal's structure and ground state.", "Ho is calculated as trivalent, with its 4f electrons held in the core, so their moment and levels are left out. Its PAW file is pslibrary's, regenerated with an added f projector that was set by agreement with VASP."], "structure": {"cell": {"a": 5.679, "b": 3.366, "c": 10.731}, "sites": [["Ho", "4c", 0.0872, 0.25, 0.1377], ["Mo", "4c", 0.4001, 0.25, 0.8898], ["C", "4c", 0.1576, 0.25, 0.7528], ["C", "4c", 0.2243, 0.25, 0.4838]], "relaxed_in": "r²SCAN", "starting_structure": "a calculated one from the Materials Project"}, "values": {"unscreened_plasma_energy_of_free_electrons_eV": 3.31, "least_unscreened_plasma_energy_over_polarisations_eV": 2.76, "polarisation_of_plasmon_and_onset": "along b", "lowest_plasmon_eV": 17.13, "interband_onset_eV": null, "reflectance_percent": {"450 nm": 47, "550 nm": 48, "633 nm": 50, "650 nm": 50}, "permittivity_at_633_nm": {"ε1": 4.0, "ε2": 20}, "dip_in_reflectance": {"wavelength_nm": 490, "reflectance_percent": 45}, "interband_ε2": {"0.5 eV": 53, "0.75 eV": 34, "1 eV": 19, "1.25 eV": 14, "1.5 eV": 19, "2 eV": 19, "3 eV": 14, "5 eV": 9.3}, "colour_CIELAB": {"L*": 75, "a*": 2, "b*": 1, "C*": 3}, "sunlight_absorbed_by_an_opaque_piece_percent": 49, "daylight_through_a_10_nm_film_percent": 26, "width_of_hyperbolic_range_eV": 0.0, "absorption_of_a_small_sphere_in_water_um2_per_um3": {"400 to 700 nm": 14, "700 to 1350 nm": 5.8}, "mean_interband_ε2_from_800_to_2500_nm": 25}, "ground_state": {"method": "r²SCAN", "program": "our DFT code", "energy_above_hull_meV_per_atom": 21, "magnetic_order_without_4f_moments": "none"}, "notes_on_the_results": {"notes": ["The free electrons' plasma energy is 3.31 eV (2.8 along a, 3.9 along b and 3.2 along c). The plasmon is given for light polarised along b, where the crystal conducts best. That polarisation's ε₁ first rises through zero at 1.09 eV, but with an ε₂ of 12 that is too damped to count as a plasmon. The lowest zero that is sharp, or has little loss, is the plasmon at 17.13 eV.", "Up to 8 eV, the mean ε₂ of the transitions between bands has a local peak of 24 at 1.7 eV. For light polarised along b, the ε₂ of the transitions between bands is already over 1 at 0.3 eV, the lowest energy that is looked at, so no onset is given. A clear window, in which it stays under 1 just above the plasmon, is looked for only where the plasmon lies under 5 eV.", "At 633 nm, depending on the polarisation, it reflects 48% along a, 47% along b and 55% along c, a contrast of 8 points.", "Between 0.5 and 5 eV, a small sphere of it in water absorbs with its most prominent peak at 1.12 eV, where its cross-section for each volume is 7.0 μm² per μm³ and ε is 1.2 + 11i for the polarisation that absorbs most. By 5 eV that cross-section has risen further, to 45. The sphere's plasmon needs ε₁ near −3.5 and a small ε₂.", "From 5.34 eV to 7.89 eV, ε₁ is negative for one polarisation and positive for another, and that is the widest of several such stretches. But to count as hyperbolic it has to be larger in size than ε₂ in both, and no such range is 0.05 eV wide. Within that stretch it comes nearest at 5.76 eV, where ε is −0.04 + 8.5i along a, 1.3 + 6.5i along b and −1.5 + 7.6i along c."]}, "run_times": {"this_property": ["Our DFT code, r²SCAN single point with independent-particle optics (16 atoms, 300 k-points, 105 empty bands): 52 min on 4 vCPUs (AMD EPYC)."]}}